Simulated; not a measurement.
{"formula": "SbSeI", "space_group": "Pnma", "property": "the optical frequencies, with the atoms that move in each", "method": {"name": "lattice dynamics at Γ, starting from the crystal as relaxed in optB88-vdW", "program": "VASP 6.6.1", "run_in": "optB88-vdW", "as_run": ["VASP calculated the vibrations at Γ from displacements in optB88-vdW, for the relaxed crystal."], "in_general": "The harmonic frequencies at the zone centre of the primitive cell are calculated in the ground state's own method and magnetic order, for a metal or an insulator. They leave out the longitudinal shift, anharmonicity and the rest of the zone, so they can't show that a crystal is stable. Against 15 or more crystals' measurements, r²SCAN's and HSE06's highest frequency was typically 2 or 3% off, more if soft. Our DFT code gives the force constants, or VASP the forces on displaced atoms, from which our own scripts take them. The scripts impose the crystal's symmetry and the acoustic sum rule, and find the modes."}, "notes": ["VASP calculated the vibrations at Γ from displacements in optB88-vdW, for the relaxed crystal."], "values": {"lowest_optical_vibration_at_Γ_in_cm⁻¹": 22, "highest_vibration_at_Γ_without_the_longitudinal_shift_in_cm⁻¹": 201}, "structure": {"cell": {"a": 8.837, "b": 4.176, "c": 10.653}, "sites": [["Sb", "4c", 0.1174, 0.25, 0.1286], ["Se", "4c", 0.3325, 0.25, 0.4536], ["I", "4c", 0.017, 0.25, 0.6742]], "relaxed_in": "optB88-vdW", "starting_structure": "a measured one from the Crystallography Open Database"}, "notes_on_the_results": {"notes": ["Optical vibrations at Γ in cm⁻¹, each with the element that has the largest share of its kinetic energy: 22 (61% Sb), 31 (47% I), 40 (59% I), 43 (59% I), 43 (52% Sb), 44 (53% Sb), 48 (92% Sb), 52 (81% Sb), 54 (74% I), 58 (89% I), 58 (74% I), 60 (67% I), 67 (94% I), 68 (56% I), 70 (85% I), 89 (44% I), 93 (53% I), 98 (48% Sb), 99 (58% I), 110 (38% Sb), 118 (42% Se), 121 (76% Se), 121 (79% Se), 130 (96% Se), 131 (94% Se), 162 (64% Se), 169 (63% Se), 172 (58% Se), 175 (50% Sb), 196 (70% Se), 200 (70% Se), 201 (57% Se), 201 (60% Se). In a polar crystal these are the transverse frequencies.", "Each element's frequency in cm⁻¹, if one of its atoms moved in every primitive cell, all in step, with the other atoms held, as a root mean square over sites and directions: Sb 108, Se 142 and I 68. The root mean square of all the frequencies at Γ, with the three acoustic ones as zero, is 111 cm⁻¹."]}, "run_times": {"this_calculation": ["VASP, optB88-vdW forces in one displaced cell for Γ phonons, 24 runs (12 atoms): from 2.5 min (72 k-points) to 20 min (240 k-points) on 16 vCPUs, summing to 3.4 h."]}}